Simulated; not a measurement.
{"formula": "Pd", "space_group": "Fm-3m", "property": "relaxed structure and ground state", "method": {"name": "PBE+D3", "program": "dft", "in_general": "The crystal is relaxed with density functional theory in a plane-wave PAW code, using PBE+D3, with spin. That is PBE, a GGA functional, with the D3(BJ) correction for dispersion forces. DFT starts from a learned potential's guess (PET-MAD or PET-OMat) where that lies near the starting structure, and from the starting structure too where the guess goes far. A few collinear magnetic orders are tried wherever a moment survives, and the relaxation keeps the starting symmetry unless such an order lowers it. All this is at 0 K, for perfectly ordered crystals, without zero-point energy, spin–orbit coupling or a Hubbard U."}, "structure": {"cell": {"a": 3.89}, "sites": [["Pd", "4a", 0, 0, 0]], "relaxed_in": "PBE+D3", "starting_structure": "a measured one from the Crystallography Open Database", "before_relaxation": {"space_group": "Fm-3m", "cell": {"a": 3.893}, "sites": [["Pd", "4a", 0, 0, 0]]}}, "values": {"volume_Å3_per_atom": 14.71, "density_g_per_cm3": 12.01, "formation_energy_eV_per_atom": 0.0, "band_gap_eV": 0.0, "magnetic_order": "none"}, "measured": ["Measured at an unlisted temperature: a = 3.890 Å (Wyckoff, Crystal Structures, volume 1, 1963; COD 9008478). The relaxed volume is the same.", "The calculation began from the structure of COD 9009820 (Ellner, Journal of the Less Common Metals, 1981, doi:10.1016/0022-5088(81)90140-5)."], "notes_on_the_results": {"notes": ["Relaxed Pd: space group Fm-3m, 1 atom in the primitive cell, 14.71 Å³ per atom, 12.01 g/cm³", "Neighbours: Pd has 12 Pd at 2.75 Å [cuboctahedron].", "Formation energy: 0.000 eV per atom, from fcc Pd (space group Fm-3m).", "Magnetism: no moments. No lower state came from starting with parallel or opposed spins.", "Band gap (PBE+D3): none, so it is a metal. The density of states at the Fermi level, averaged over about 0.1 eV, is 2.45 per eV per atom."]}, "run_times": {"this_calculation": ["PBE+D3 single point, 6 runs: from 1 s (1 atom, 8×8×8 k-mesh, spin-polarised) to 8 s (2 atoms, 2,048 k-points, spin-polarised, light settings) on 4 vCPUs, summing to 18 s.", "PBE+D3 relaxation, 2 runs (1 atom): 3 s (18×18×18 k-mesh, 5 steps) and 4 s (24×24×24 k-mesh, 4 steps) on 4 vCPUs (AMD EPYC).", "PBE+D3 single point with band energies (1 atom, 14×14×14 k-mesh, bands at 413 k-points): 2 s on 4 vCPUs (AMD EPYC).", "s-dftd3, D3 dispersion energies at several volumes (1 atom): 1 s on 4 vCPUs (Intel Xeon).", "Together these used 1.9 vCPU-minutes."]}}